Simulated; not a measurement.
{"formula": "Mn3Nb6O11", "space_group": "P-3m1", "property": "surface energy and band edges", "of": {"face": "(0 0 0 1)", "terminations": ["Mn, with Mn at 0.53 Å and 3 O at 1.41 Å beneath it as cut", "Mn, with 3 O at 0.88 Å beneath it as cut"]}, "method": {"name": "r²SCAN+U (U = 1.7 eV on Mn) on a slab, with HSE06 for the band edges that are marked so", "program": "dft"}, "notes": ["The cut breaks 15.6 Mn–O (2.04 to 2.17 Å) bonds per nm², for the two new faces together.", "The slab's two sides differ, so its energy and stress are their means, and any pair of numbers is in the order of the terminations.", "With a U, the d or f electrons at a face may have several states, and no other was sought.", "The slab is bare and stoichiometric. A learned potential (PET-OMat) chose its cut and starting positions, from which r²SCAN+U relaxed it, with its middle held.", "The remaining notes are on the crystal's structure and ground state.", "In our tests on oxides of divalent Mn or Ni, the gap in r²SCAN with a U was mostly too narrow, by up to 1.8 eV.", "r²SCAN+U can choose the wrong magnetic order, or give one to a crystal that really has none."], "caution": "Some of these results are doubtful; see the notes after them.", "structure": {"cell": {"a": 6.086, "c": 7.646}, "sites": [["Mn", "1a", 0, 0, 0], ["Mn", "2d", "1/3", "2/3", 0.0697], ["Nb", "6i", 0.1543, 0.8457, 0.6486], ["O", "2d", "1/3", "2/3", 0.8029], ["O", "3f", 0.5, 0, 0.5], ["O", "6i", 0.1566, 0.8434, 0.1841]], "relaxed_in": "r²SCAN+U (U = 1.7 eV on Mn)", "starting_structure": "a calculated one from the Materials Project", "slab": {"atoms": 80, "thickness_A": 30.6, "surface_cell": {"a": 6.09, "b": 6.09, "gamma": 120.0}}}, "values": {"mean_surface_energy_J_per_m2": null, "ionisation_energy_eV": null, "electron_affinity_eV": null}, "ground_state": {"method": "r²SCAN+U", "program": "dft", "energy_above_hull_meV_per_atom": 0, "magnetic_order": "antiferromagnetic", "kind_of_order_is_decided_in_this_method": false}, "notes_on_the_results": {"notes": ["The slab, or the cell that it's set against, may not have kept the crystal's state of spins and orbitals, since the slab has under a quarter of that cell's gap. So its figures are unreliable, and none is given as a value.", "The remaining notes are on the crystal's structure and ground state.", "The lowest calculated mixture of competing phases rests on the fitted energy of Mn, with which that metal's compounds are usually off by 0.1 eV for each of its atoms, and seldom by over 0.3. Alloys and other metal-rich compounds of Mn are left out in r²SCAN+U, and one of them might lower the mixture.", "The magnetic order is undecided, since the lowest states are too close to rank with confidence.", "The gap depends on the order: in r²SCAN+U and on the same k-points, another state, with a net moment of 5.0 μB per formula unit, has a gap that is 0.11 eV narrower."], "on_the_method": {"known_error": "None applies, since it gives no value."}}, "run_times": {"this_property": ["The learned potential PET-OMat, first guess at the structure, which DFT may not use (40 atoms): 11 s on 4 vCPUs (AMD EPYC).", "The learned potential PET-OMat, screening and relaxations of candidate slabs, 5 runs: from 10 s (at most 96 atoms) to 18 min (at most 200 atoms, 10 faces) on 16 vCPUs (AMD EPYC), summing to 30 min.", "r²SCAN+U single point, 16 runs (spin-polarised): from 14 s (40 atoms, 75 k-points) to 18 min (120 atoms, 27 k-points, cell with vacuum) on 16 vCPUs (AMD EPYC), summing to 77 min.", "r²SCAN+U single point, 3 runs (200 atoms, spin-polarised, cell with vacuum): from 17 min (10 k-points) to 24 min (27 k-points) on 32 vCPUs (AMD EPYC), summing to 63 min.", "r²SCAN+U single point, 5 runs (spin-polarised): from 44 s (40 atoms, 405 k-points) to 8.7 min (80 atoms, 270 k-points) on 16 vCPUs, summing to 19 min.", "r²SCAN+U single point, 2 runs (40 atoms, spin-polarised): 2.3 min (70 k-points) and 9.0 min (81 k-points, cell with vacuum) on 4 vCPUs (Intel Xeon).", "r²SCAN+U relaxation in a fixed cell, 2 runs (spin-polarised, cell with vacuum, 6 steps): 65 s (40 atoms, 16 k-points) and 1.8 min (80 atoms, 12 k-points) on 16 vCPUs.", "r²SCAN+U relaxation in a fixed cell, 2 runs (spin-polarised, cell with vacuum): 7 s (40 atoms, 36 k-points, 7 steps) and 10 s (80 atoms, 24 k-points, 5 steps) on one H100 GPU.", "r²SCAN+U relaxation in a fixed cell, 6 runs (spin-polarised, cell with vacuum): from 2.7 min (80 atoms, 36 k-points, 6 steps) to 12 min (120 atoms, 8 k-points, 8 steps) on 16 vCPUs (AMD EPYC), summing to 45 min.", "r²SCAN+U relaxation in a fixed cell (200 atoms, 12 k-points, spin-polarised, cell with vacuum, 7 steps): 18 min on 32 vCPUs (AMD EPYC).", "r²SCAN+U single point with band energies, 4 runs (spin-polarised): from 13 s (40 atoms, 36 k-points, bands at 1 k-point) to 6.9 min (120 atoms, 10 k-points, bands at 14 k-points, cell with vacuum) on 16 vCPUs (AMD EPYC), summing to 12 min.", "HSE06 single point with band energies (40 atoms, 36 k-points, bands at 1 k-point, spin-polarised): 84 s on 32 vCPUs (AMD EPYC).", "HSE06 single point, 2 runs (spin-polarised, cell with vacuum): 5.2 min (40 atoms, 16 k-points) and 16 min (80 atoms, 6 k-points) on 16 vCPUs (AMD EPYC).", "HSE06 single point, 2 runs (8 k-points, spin-polarised, cell with vacuum): 8.9 min (80 atoms) and 39 min (120 atoms) on 32 vCPUs.", "Together these used 126 vCPU-hours and 17 s of an H100.", "These runs were for 6 cuts of its faces together."]}}